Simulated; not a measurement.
{"formula": "RaSrF4", "space_group": "I4_1/amd", "property": "refractive index and optical absorption", "method": {"name": "r²SCAN with spin–orbit coupling, by independent particles, with the shift that would give HSE06's gap without the coupling, and without excitons, local fields or phonons", "program": "dft", "known_error": "In our tests it missed 15 measured gaps of compounds of Tl, Pb or Bi by 0.4 eV on average, mostly too low, and eight refractive indices were 4% too high."}, "notes": ["Each transition is smeared by 0.1 eV, which limits how well an onset is placed.", "The onsets rest on HSE06's gap, which is too narrow in such halides, and leave out excitons, which lower a real edge and so take back part of that error. In our tests on five, that gap lay from 1.5 eV under the measured edge of absorption to 0.3 above it.", "The remaining notes are on the crystal's structure and ground state.", "Nearly all the compounds of Ra from which the hull is built are copies of like elements' compounds, so a missing competing phase is likelier than usual.", "The gap of a halide in r²SCAN is typically 25 to 35% too narrow, by our tests.", "With spin–orbit coupling a gap in r²SCAN is usually too narrow, so it needn't be nearer the real one than the gap without."], "values": {"refractive_index_at_long_wavelengths": 1.5, "electronic_permittivity": 2.25, "refractive_index_at_589_nm": 1.51, "birefringence_at_long_wavelengths": 0.0, "birefringence_at_589_nm": 0.0, "abbe_number": 94, "onset_of_direct_absorption_at_1_per_μm_eV": 8.27, "onset_above_band_gap_eV": 0.33, "onset_of_direct_absorption_at_10_per_μm_eV": 8.92, "direct_absorption_at_589_nm_per_μm": 0, "efficiency_of_an_ideal_solar_cell_0.5_μm_thick_by_direct_absorption_percent": 0.0}, "structure": {"origin_choice": 2, "cell": {"a": 6.13, "c": 12.035}, "sites": [["Ra", "4a", 0, 0.75, 0.125], ["Sr", "4b", 0, 0.25, 0.375], ["F", "16f", 0.2742, 0, 0]], "relaxed_in": "r²SCAN", "starting_structure": "a guess, made by putting other elements into another crystal's structure, with its cell estimated from like compounds, by learned potentials and a fit to DFT's volumes"}, "ground_state": {"method": "r²SCAN", "program": "dft", "energy_above_hull_meV_per_atom": 28, "magnetic_order": "none"}, "notes_on_the_results": {"notes": ["Every transition is moved up by 1.34 eV, which without the coupling would make the least direct gap 8.38 eV, as in HSE06. The coupling narrows r²SCAN's least direct gap by 0.25 eV, to 6.78 eV, which the shift makes 8.12 eV. It narrows r²SCAN's band gap by 0.14 eV, and the same change turns the 8.08 eV in HSE06 into 7.94 eV.", "Some polarisation reaches 1 per μm at 8.25 eV, and at 8.33 eV all of them do, a spread of 0.08 eV. By axis, it is first reached at 8.25 eV across c and 8.33 eV along c.", "Up to 15 eV, the mean ε₂, smoothed by 0.1 eV, has a peak of 3.5 at 12.5 eV.", "Without the coupling, by the same functional and shift, absorption would reach 1 per μm at 8.38 eV, which is 0.30 eV above its band gap of 8.08 eV; the index at 589 nm would be 1.51; the Abbe number would be 96.2; a film's efficiency would be 0.0%."]}, "run_times": {"this_property": ["r²SCAN single point (12 atoms, 75 k-points): 14 s on 4 vCPUs (Intel Xeon).", "HSE06 single point with band energies (12 atoms, 3×3×3 k-mesh, bands at 5 k-points): 21 s on 16 vCPUs (Intel Xeon).", "r²SCAN+SOC single point with band energies (12 atoms, 75 k-points, with a search for the band edges over many further k-points): 2.3 min on 16 vCPUs (Intel Xeon).", "r²SCAN+SOC single point with independent-particle optics (12 atoms, 5×5×5 k-mesh, 20×20×20 k-mesh for the optics, 144 empty bands): 61 min on 32 vCPUs (Intel Xeon).", "r²SCAN single point with independent-particle optics (12 atoms, 5×5×5 k-mesh, 20×20×20 k-mesh for the optics, 72 empty bands): 5.4 min on 16 vCPUs (Intel Xeon).", "r²SCAN single point with independent-particle optics (12 atoms, 75 k-points, 72 empty bands, k·p interpolation between the k-points): 3.7 min on 4 vCPUs (Intel Xeon).", "Together these used 35 vCPU-hours."]}}